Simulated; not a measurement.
{"formula": "Mn4Ni15Al", "space_group": "P4/mmm", "property": "magnetocrystalline anisotropy and orbital moments", "method": {"name": "r²SCAN with spin–orbit coupling, in the projected form, by second variation, summed by tetrahedra", "program": "dft", "known_error": "On 20 ferromagnetic metals in our tests, given their measured structures and orders, it had the measured easy direction for 16 and the anisotropy constant within a factor of two for 10, but another order can reverse its sign. r²SCAN has no unique form for spins that can tilt. On 60 random magnets with small cells, in the DFT code but with smearing, older PAW data and coarser k-meshes, the spin–orbit part in its multicollinear form, which we trust less, differed from the projected form's by a median of 21%, and had the other sign for 6. In the projected form, second variation came within 10% of self-consistent runs for 56 of the 58 of those that had both."}, "notes": ["The anisotropy is for 0 K, and includes the dipolar energy. We haven't tested the orbital moments against measurements.", "An element's sites are numbered as they come in the structure.", "The remaining notes are on the crystal's structure and ground state.", "r²SCAN can give a metal moments that are too large, or that the real one lacks, and can choose the wrong order."], "values": {"anisotropy_constant_MJ_per_m3": -0.12, "anisotropy_energy_meV_per_magnetic_atom": -0.0091, "easy_plane_at_right_angles_to": "c", "direction_is_clear_of_the_k_point_error": true, "field_that_turns_it_out_of_the_plane_T": 0.24, "spin_magnetisation_T": 1.21, "orbital_moments_μB": {"spins along c": {"Mn1": 0.012, "Mn2": 0.012, "Ni1": 0.017, "Ni2": 0.038, "Ni3": 0.034, "Ni4": 0.038, "Ni5": 0.028, "Ni6": 0.038}, "spins along a": {"Mn1": 0.013, "Mn2": 0.012, "Ni1": 0.022, "Ni2": 0.037, "Ni3": 0.035, "Ni4": 0.039, "Ni5": 0.025, "Ni6": 0.038}}}, "structure": {"cell": {"a": 3.548, "c": 17.677}, "sites": [["Mn", "2g", 0, 0, 0.1989], ["Mn", "2g", 0, 0, 0.3997], ["Ni", "1c", 0.5, 0.5, 0], ["Ni", "2e", 0, 0.5, 0.5], ["Ni", "2h", 0.5, 0.5, 0.1985], ["Ni", "2h", 0.5, 0.5, 0.3996], ["Ni", "4i", 0, 0.5, 0.0986], ["Ni", "4i", 0, 0.5, 0.2992], ["Al", "1a", 0, 0, 0]], "relaxed_in": "r²SCAN", "starting_structure": "a calculated one from the Alexandria database"}, "ground_state": {"method": "r²SCAN", "program": "dft", "energy_above_hull_meV_per_atom": 2, "magnetic_order": "ferromagnetic"}, "notes_on_the_results": {"notes": ["Spin–orbit coupling is added to the collinear state by second variation. In r²SCAN the spin moments within atomic spheres are Mn1 3.54, Mn2 3.54, Ni1 0.40, Ni2 0.75, Ni3 0.70, Ni4 0.77, Ni5 0.53, Ni6 0.75, Al −0.04 μB. The magnetic atoms are taken to be those of Mn1, Mn2, Ni2, Ni3, Ni4, Ni5 and Ni6.", "The spins lie in the plane at right angles to c. Along c they cost 0.0091 meV per magnetic atom more, so K = −0.118 MJ/m³, to within about 0.013 from the k-points and how they are summed.", "In meV per magnetic atom, the energy along a less that along c is made of −0.0026 from spin–orbit coupling in second variation with smearing, +0.0005 from removing the smearing and −0.0069 from the dipolar fields between the atoms (without a sample's shape). Half the change in each element's spin–orbit energy is Mn +0.0005, Ni −0.0031, Al +0.0000. That splits what two elements cause together equally between them, and would add up to the first part if second order were exact.", "Orbital moments are means over a site's atoms, projected on orthogonalised (Löwdin) atomic orbitals, in second variation, and positive where parallel to the atom's spin.", "As a magnet it has no easy axis, and so no magnetic hardness.", "The dipolar part is summed over the spin density of the run without spin–orbit coupling. It leaves out each atom's field on itself, taking an atom to be all the points that lie nearest to it.", "In its projected form, r²SCAN sees the spin density only along the direction that is being tested, so a tilt of the spins away from that direction has no exchange field.", "The finest k-mesh has 2,904 points. The directions' energies are summed on it by tetrahedra, which have no smearing but converge more slowly with the k-mesh. The density, the spin and orbital moments and the elements' shares have a Gaussian smearing of 0.1 eV. The PAW data and the cutoff, of 528 eV, are the defaults of the DFT code."]}, "run_times": {"this_property": ["r²SCAN single point (20 atoms, 363 k-points, spin-polarised): 69 s on 8 vCPUs (Intel Xeon).", "NumPy and SciPy, dipolar sum over the spin density: 14 s on 8 vCPUs (Intel Xeon).", "r²SCAN single point with force-theorem magnetic anisotropy, continued from the converged state (20 atoms, 363 k-points, 2,904-point k-mesh for the non-self-consistent bands, spin-polarised): 19 min on 8 vCPUs (Intel Xeon).", "Together these used 2.7 vCPU-hours."]}}